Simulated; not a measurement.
{"formula": "V6InAl", "space_group": "Pm-3", "property": "relaxed structure and formation energy", "method": {"name": "r²SCAN", "program": "dft", "known_error": "On magnetic metals in our tests, it missed measured formation enthalpies by 0.08 eV per atom and volumes by 2% on average. Its competing phases and elements may have used any of our builds. Put on one zero, their energies agreed within 0.13 meV per atom in nine of ten, but about one magnetic run in fifty ended in another state."}, "notes": ["A learned potential took the relaxation's first steps, and DFT finished it. No distortion of lower symmetry was looked for, except any that an order of spins or orbitals brings, so the crystal may be unstable against one.", "The hull is built from a list of measured and predicted phases of these elements, in the same method. Most of those were relaxed by a learned potential and then loosely by DFT, which in a few left the potential's cell as it was.", "In our tests the cohesive energies of 22 transition metals missed by 0.4 eV per atom on average, and a compound carries its elements' errors in proportion.", "The states at the Fermi level are averaged over about 0.1 eV.", "The formation energy is relative to bcc V, tetragonal In and fcc Al.", "Our list of phases has no other structure of this formula, so none was compared.", "r²SCAN can give a metal moments that are too large, or that the real one lacks, and can choose the wrong order."], "caution": "Some of these results are doubtful; see the notes after them.", "values": {"formation_energy_eV_per_atom": -0.072, "energy_above_hull_meV_per_atom": 86, "cohesive_energy_eV_per_atom": 4.32, "band_gap_eV": 0.0, "states_at_fermi_level_per_eV_per_atom": 0.78, "unenhanced_sommerfeld_coefficient_mJ_per_K2_per_mol_of_atoms": 1.85, "density_g_per_cm3": 6.15, "volume_Å3_per_atom": 15.1, "magnetic_order": "antiferromagnetic", "kind_of_order_is_decided_in_this_method": true, "net_moment_μB_per_formula_unit": 0.0, "dimensions_of_bonding": 3, "is_polar": false, "nearest_neighbours_Å": {"V–V": 2.4, "V–Al": 2.75, "V–In": 2.78}, "neighbours": {"V": "10 V (1 at 2.40, 1 at 2.55 and 8 at 3.03 Å), 2 Al at 2.75 Å and 2 In at 2.78 Å", "In": "12 V at 2.78 Å [icosahedron]", "Al": "12 V at 2.75 Å [distorted icosahedron]"}, "lowest_mixture_of_other_formulas": [{"formula": "V3Al", "space_group": "Fm-3m", "share_of_atoms": 0.5, "formation_energy_eV_per_atom": -0.278, "structure_is_from": "our own calculations"}, {"formula": "V", "share_of_atoms": 0.325}, {"formula": "V2In5", "space_group": "P4/mbm", "share_of_atoms": 0.175, "formation_energy_eV_per_atom": -0.106, "structure_is_by_analogy": true}], "energy_above_that_mixture_meV_per_atom": 86}, "structure": {"cell": {"a": 4.943}, "sites": [["V", "6f", 0.2577, 0, 0.5], ["In", "1a", 0, 0, 0], ["Al", "1b", 0.5, 0.5, 0.5]], "relaxed_in": "r²SCAN", "before_relaxation": {"source": "a guess, made by putting other elements into another crystal's structure, and relaxing or resizing it with learned potentials", "space_group": "Pm-3", "cell": {"a": 4.868}, "sites": [["V", "6f", 0.2622, 0, 0.5], ["In", "1a", 0, 0, 0], ["Al", "1b", 0.5, 0.5, 0.5]]}}, "notes_on_the_results": {"notes": ["The relaxed crystal is itself among the listed phases, one built by analogy with a form of V₆GaAl.", "In its magnetic order, a distortion strains the crystal by up to 1.0% and shifts atoms by up to 0.05 Å, which is averaged out in the structure that is given."]}, "run_times": {"relaxation_and_ground_state": ["The learned potential PET-OMat, first guess at the structure, which DFT may not use (8 atoms): 6 s on 4 vCPUs (Intel Xeon).", "r²SCAN single point, 16 runs (8 atoms): from 7 s to 1.7 min (both of those: 250 k-points, spin-polarised, light settings) on 4 vCPUs (Intel Xeon), summing to 6.0 min.", "r²SCAN single point, 10 runs (spin-polarised): from 8 s (16 atoms, 5×5×5 k-mesh, light settings) to 58 s (16 atoms, 216 k-points, light settings) on 16 vCPUs, summing to 3.5 min.", "r²SCAN relaxation, 4 runs (spin-polarised): from 9 s (8 atoms, 432 k-points, 7 steps) to 2.1 min (16 atoms, 180 k-points, 14 steps) on 16 vCPUs, summing to 3.1 min.", "r²SCAN single point (8 atoms, 250 k-points, spin-polarised, light settings): 4.8 min on 4 vCPUs (Intel Xeon).", "r²SCAN single point with band energies (8 atoms, 686 k-points, bands at 342 k-points, spin-polarised): 47 s on 16 vCPUs (Intel Xeon).", "Together these used 2.7 vCPU-hours."]}}